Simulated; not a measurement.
{"formula": "Co5InSe8", "space_group": "C2/m", "property": "magnetic ground state among collinear orders", "method": {"name": "r²SCAN", "program": "dft", "known_error": "On metals of V to Ni other than oxides and halides in our tests, it told rightly whether a magnet has a net moment or is an antiferromagnet in 82 of 96, made strong magnets' net moments 14% too large on average, and gave moments to 13 of 22 that have no magnetic order. Its competing phases and elements may have used any of our builds. Put on one zero, their energies agreed within 0.13 meV per atom in nine of ten, but about one magnetic run in fifty ended in another state."}, "caution": "Some of these results are doubtful; see the notes after them.", "structure": {"cell": {"a": 18.26, "b": 3.511, "c": 8.455, "beta": 106.17}, "sites": [["Co", "2a", 0, 0, 0], ["Co", "4i", 0.296, 0, 0.6767], ["Co", "4i", 0.3411, 0, 0.0244], ["In", "2d", 0, 0.5, 0.5], ["Se", "4i", 0.0844, 0, 0.8289], ["Se", "4i", 0.1755, 0, 0.4838], ["Se", "4i", 0.2391, 0, 0.1537], ["Se", "4i", 0.4237, 0, 0.8583]], "relaxed_in": "r²SCAN", "starting_structure": "a calculated one from the Open Quantum Materials Database"}, "values": {"magnetic_order": "none", "kind_of_order_is_decided_in_this_method": true, "net_moment_μB_per_formula_unit": 0.0}, "ground_state": {"method": "r²SCAN", "program": "dft", "energy_above_hull_meV_per_atom": 102}, "notes_on_the_results": {"notes": ["No lower state came from starting with parallel or opposed spins. The first, coarse run had moments, which died in the relaxation.", "The ground state's bands, in r²SCAN, touch or overlap only slightly, and that functional can close a real gap."]}}